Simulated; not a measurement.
{"formula": "La2Pd4AuZn3", "space_group": "P-4m2", "property": "Bader charges", "method": {"name": "r²SCAN, with Bader's analysis of the density", "program": "our DFT code", "known_error": "In our tests on over 100 crystals, our DFT code's and VASP's mean charges of an element differed by 0.01 e in the median, and by about 0.3 e at most, in perchlorates, where our DFT code's match a calculation with all the electrons."}, "notes": ["Sites are numbered by element in the order of the structure's list, and are given only where an element's atoms differ by 0.05 e or more.", "A Bader charge is not an oxidation state: in a salt it's usually smaller, and in an alloy it also counts how the atoms share the space.", "Our own script averages the atoms' charges, and gives any maximum of the density on a bond between two like atoms of a non-metal or metalloid to those atoms.", "Electrons between the atoms, as in an electride, count as an atom's unless the density has a maximum there.", "The values leave out spin–orbit coupling."], "structure": {"cell": {"a": 4.197, "c": 11.13}, "sites": [["La", "2g", 0, 0.5, 0.2508], ["Pd", "1a", 0, 0, 0], ["Pd", "1b", 0.5, 0.5, 0], ["Pd", "2g", 0, 0.5, 0.6535], ["Au", "1c", 0.5, 0.5, 0.5], ["Zn", "1d", 0, 0, 0.5], ["Zn", "2g", 0, 0.5, 0.8762]], "relaxed_in": "r²SCAN", "starting_structure": "a calculated one from the Alexandria database"}, "values": {"mean_charges_e": {"La": 1.63, "Pd": -0.76, "Au": -0.67, "Zn": 0.15}, "charges_of_unlike_sites_e": {"Pd1": -0.65, "Pd2": -0.65, "Pd3": -0.86, "Zn1": 0.26, "Zn2": 0.09}, "mean_basin_volumes_Å3": {"La": 22.0, "Pd": 21.2, "Au": 23.1, "Zn": 14.8}}, "ground_state": {"method": "r²SCAN", "program": "our DFT code", "energy_above_hull_meV_per_atom": 80, "magnetic_order": "none"}, "run_times": {"this_property": ["Our DFT code, r²SCAN single point with Bader charges (10 atoms, 432 k-points): 50 s on 4 vCPUs (Intel Xeon)."]}}